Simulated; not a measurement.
{"formula": "VMn2Co", "space_group": "P4/mmm", "property": "electric field gradients and quadrupole couplings", "method": {"name": "r²SCAN", "program": "dft", "known_error": "In our tests on 74 crystals, none a known magnet or with a U, 83 quadrupole couplings lay typically 10% from the measured ones, but small ones can be far off, and in four salts with nearly degenerate d orbitals Fe's Mössbauer splittings were mostly 1.6 to 3 times too large."}, "notes": ["The gradients are for atoms at rest. Vzz is the tensor's principal value of largest size. A coupling is the size of eQVzz/h, for the isotope's tabulated quadrupole moment Q (Stone, IAEA, INDC(NDS)-0833, 2021).", "The gradients are those of the magnetic state, whose order, uneven filling of the orbitals or slight distortion can give a site a gradient or an asymmetry that the structure's symmetry forbids. Where it makes a site's atoms differ, the largest is given. An NQR line leaves out the hyperfine field of that order, which would split it.", "The remaining notes are on the crystal's structure and ground state.", "r²SCAN puts the magnetic metals Cr, Fe and Co too low in energy beside many of their compounds, so one that has been made can seem unstable, most of all where that element is among its competing phases.", "r²SCAN can give a metal moments that are too large, or that the real one lacks, and can choose the wrong order."], "caution": "Some of these results are doubtful; see the notes after them.", "values": {"sites": {"V": {"Vzz_1e21_V_per_m2": -0.38, "asymmetry": 0.0, "Vzz_axis": "along c", "isotope": "51V", "quadrupole_coupling_size_MHz": 0.477, "highest_NQR_line_MHz": 0.102}, "Mn": {"Vzz_1e21_V_per_m2": 0.96, "asymmetry": 0.0, "isotope": "55Mn", "quadrupole_coupling_size_MHz": 7.63, "highest_NQR_line_MHz": 2.29}, "Co": {"Vzz_1e21_V_per_m2": 0.13, "asymmetry": 0.0, "isotope": "59Co", "quadrupole_coupling_size_MHz": 1.3, "highest_NQR_line_MHz": 0.279}}}, "structure": {"cell": {"a": 2.94, "c": 5.779}, "sites": [["V", "1a", 0, 0, 0], ["Mn", "2h", 0.5, 0.5, 0.2606], ["Co", "1b", 0, 0, 0.5]], "relaxed_in": "r²SCAN", "starting_structure": "a calculated one from the Alexandria database"}, "ground_state": {"method": "r²SCAN", "program": "dft", "energy_above_hull_meV_per_atom": 53, "magnetic_order": "ferrimagnetic"}, "notes_on_the_results": {"notes": ["By Löwdin's projections, V's d orbitals hold 3.93 electrons, and dxy + dx²−y² − (dxz + dyz)/2 − dz² is −0.01, with z along the axis of Vzz. These counts move charge from anions to cations, so they compare only between sites with like neighbours, and to about 0.03 electron. A positive imbalance makes Vzz more positive, but uneven p orbitals, which aren't counted, often outweigh it.", "At Mn and Co, a coarser mesh of k-points may change the gradient by up to a quarter, or by 0.04 × 10²¹ V/m² where it is small.", "The remaining notes are on the crystal's structure and ground state.", "Another structure of this formula, one built by analogy with a form of CrMn₂Co, in space group Fm-3m, lies 24 meV per atom below the crystal."]}, "run_times": {"this_property": ["r²SCAN single point with electric field gradients, 2 runs (4 atoms, spin-polarised): 25 s (7,938 k-points) and 2.4 min (20,384 k-points) on 16 vCPUs.", "r²SCAN single point (4 atoms, 4,096 k-points, spin-polarised): 2.4 min on 4 vCPUs (Intel Xeon).", "Together these used 55 vCPU-minutes."]}}